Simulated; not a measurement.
{"formula": "Ba2Bi2O7", "space_group": "Imma", "property": "dielectric response", "method": {"name": "r²SCAN perturbation theory, at 0 K", "program": "dft", "known_error": "In our tests of r²SCAN on salts of Pb or Bi, without spin–orbit coupling, the static permittivity was typically 17% from the measured one and up to 68% (12 crystals), and no electronic permittivity under 10 was compared with a measurement."}, "notes": ["The indices and the reflectance, at normal incidence, hold well below the gap and above the vibrations, and the polarisability is by Clausius and Mossotti's relation. A single permittivity is a mean over directions, and the single index and the reflectance follow from the mean electronic permittivity. The principal indices are listed lowest first, and the birefringence is their spread.", "Tensors have x along a and y in the plane of a and b, and a Born tensor is that of the atom at its site's listed position, with a row for each direction of the field. An element's sites are numbered in the structure's order.", "The listed frequencies are harmonic, at Γ and transverse, with each degenerate set given once. Stability away from Γ wasn't calculated.", "The remaining notes are on the crystal's structure and ground state.", "The ground state's two gaps alone don't show whether spin–orbit coupling has inverted the bands."], "caution": "Some of these results are doubtful; see the notes after them.", "values": {"static_permittivity": 18.4, "electronic_permittivity": 5.23, "ionic_permittivity": 13.1, "refractive_index": 2.29, "principal_refractive_indices": [2.253, 2.3, 2.309], "birefringence": 0.055, "reflectance_below_the_gap": 0.153, "electronic_polarisability_Å3_per_formula_unit": 25.3, "static_permittivity_tensor": [[16.5, 0, 0], [0, 19.2, 0], [0, 0, 19.4]], "electronic_permittivity_tensor": [[5.33, 0, 0], [0, 5.29, 0], [0, 0, 5.08]], "born_charges_e": [{"site": "Ba1", "mean": 2.84, "tensor": [[2.86, 0, 0], [0, 2.3, -0.2], [0, -0.09, 3.36]]}, {"site": "Ba2", "mean": 2.84, "tensor": [[2.72, 0, -0.51], [0, 2.91, 0], [-1.0, 0, 2.88]]}, {"site": "Bi1", "mean": 5.15, "tensor": [[5.54, 0, 0], [0, 5.74, 0.5], [0, 1.32, 4.18]]}, {"site": "Bi2", "mean": 5.28, "tensor": [[5.77, 0, 0.33], [0, 5.13, 0], [-0.02, 0, 4.95]]}, {"site": "O1", "mean": -2.38, "tensor": [[-3.78, 0, 0], [0, -1.64, 0], [0, 0, -1.71]]}, {"site": "O2", "mean": -2.25, "tensor": [[-1.92, 0, 0], [0, -2.1, 0.31], [0, 0.34, -2.73]]}, {"site": "O3", "mean": -2.31, "tensor": [[-2.32, -0.7, -0.29], [-0.7, -2.56, -0.83], [-0.27, -0.82, -2.05]]}], "infrared_active_frequencies_cm-1": [44, 48, 56, 76, 77, 79, 89, 92, 100, 108, 109, 134, 151, 155, 156, 165, 194, 214, 224, 247, 253, 265, 283, 288, 308, 334, 335, 368, 486, 496, 528, 565, 569, 571], "permittivity_that_each_adds": [0.85, 0.0, 0.42, 0.07, 0.0, 0.01, 1.4, 0.38, 0.0, 0.09, 0.0, 0.79, 0.25, 0.38, 1.59, 0.1, 0.01, 0.15, 1.45, 0.41, 1.15, 0.25, 0.17, 0.22, 1.37, 0.21, 0.03, 0.2, 0.24, 0.38, 0.32, 0.11, 0.1, 0.03], "other_optical_frequencies_cm-1": [67, 70, 113, 139, 154, 165, 201, 215, 238, 248, 270, 277, 281, 305, 307, 313, 330, 365, 378, 391, 392, 427, 444, 500, 546, 567, 614, 634, 635], "highest_polar_longitudinal_frequency_cm-1": 625}, "structure": {"cell": {"a": 8.011, "b": 11.038, "c": 8.175}, "sites": [["Ba", "4a", 0, 0, 0], ["Ba", "4c", 0.25, 0.25, 0.25], ["Bi", "4b", 0, 0, 0.5], ["Bi", "4d", 0.25, 0.25, 0.75], ["O", "4e", 0, 0.25, 0.8512], ["O", "8h", 0, 0.0915, 0.2851], ["O", "16j", 0.204, 0.1192, 0.5673]], "relaxed_in": "r²SCAN", "starting_structure": "a guess, made by putting other elements into another crystal's structure, and relaxing or resizing it with learned potentials"}, "ground_state": {"method": "r²SCAN", "program": "dft", "energy_above_hull_meV_per_atom": 0, "magnetic_order": "none"}, "notes_on_the_results": {"notes": ["The k-mesh may be coarse for the vibrations. It wasn't refined further, since a small error in their forces would change the static permittivity by under 4%.", "The least direct gap is only 0.88 eV in r²SCAN, whose gaps are usually too narrow, and spin–orbit coupling is left out, so the electronic permittivity and the figures that follow from it may be far off.", "Of the 13.1 that the ions add to the mean permittivity, 1.59 comes from the vibration at 156 cm⁻¹ (kinetic energy 53% Ba, 26% O and 21% Bi), 1.45 from that at 224 cm⁻¹ (86% O) and 1.40 from that at 89 cm⁻¹ (59% Ba, 28% Bi and 13% O). The lowest vibration that adds 0.1 or more is at 44 cm⁻¹ (88% Ba), and adds 0.85. The polar vibrations' mean frequency, weighted by what each adds and taken over inverse squares, is 112 cm⁻¹.", "The lowest optical vibration's kinetic energy is 88% Ba, and the highest one's 100% O.", "Spin–orbit coupling may invert the bands, and these values, which leave it out, could then be far off.", "The structure's symmetry forbids piezoelectricity.", "The remaining notes are on the crystal's structure and ground state.", "At its size, the gap in r²SCAN is typically 20 to 40% too narrow, by our tests, and can be under half the real one."]}, "run_times": {"this_property": ["r²SCAN DFPT Γ-point phonons, permittivity and Born charges with their ground state (22 atoms, 4×4×4 k-mesh, 4×4×4 k-mesh for the density and further k-points of its own for the field's response): 2.5 min on 16 vCPUs (AMD EPYC)."]}}